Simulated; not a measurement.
{"formula": "CsGeB3O7", "space_group": "Pna2_1", "property": "the gap in a hybrid whose exact exchange follows the crystal's screening at every distance", "method": {"name": "a range-separated dielectric-dependent hybrid, starting from the crystal as relaxed in r²SCAN", "program": "dft", "run_in": "DD-RSH-CAM with spin–orbit coupling", "in_general": "DD-RSH-CAM (Chen et al., 2018, Phys. Rev. Materials 2, 073803) has full exact exchange at short range, and at long range a share 1/ε∞, by r²SCAN. Elements beyond Ni bring spin–orbit coupling, except beside some lanthanides. Zero-point motion is omitted. On 37 semiconductors without O or Cu, at measured cells, its mean error was 0.16 eV, and plain HSE06's 0.22. Many oxides' gaps are 0.5 to 1 eV too wide. The DFT code gives the permittivity, the screening and the levels. Our own scripts fit the range, and find the band edges, taking levels between the k-mesh's points from a like hybrid of shorter range."}, "notes": ["The DFT code calculated the crystal as relaxed in r²SCAN, with no atom moved, and made its orbitals self-consistent in the dielectric-dependent hybrid DD-RSH-CAM. Here its share of exact exchange falls from 100% at short range to 39.8% at long range, and the rest is PBE's. The share is half way down when two electrons are 0.35 Å apart."], "values": {"band_gap_by_DD-RSH-CAM_in_eV": 9.65, "excess_of_the_least_direct_gap_over_the_band_gap_by_DD-RSH-CAM_in_eV": 0, "electronic_permittivity_by_r²SCAN": 2.52, "inverse_range_of_the_screening_in_Å⁻¹": 1.35}, "structure": {"cell": {"a": 9.58, "b": 9.855, "c": 7.018}, "sites": [["Cs", "4a", 0.0035, 0.1723, 0], ["Ge", "4a", 0.2275, 0.3891, 0.4876], ["B", "4a", 0.0411, 0.718, 0.9531], ["B", "4a", 0.1517, 0.5644, 0.1919], ["B", "4a", 0.1733, 0.509, 0.8612], ["O", "4a", 0.0744, 0.6741, 0.1477], ["O", "4a", 0.0932, 0.6159, 0.8129], ["O", "4a", 0.1043, 0.8507, 0.9147], ["O", "4a", 0.1095, 0.2625, 0.4307], ["O", "4a", 0.1856, 0.5459, 0.3802], ["O", "4a", 0.1997, 0.4767, 0.0523], ["O", "4a", 0.2356, 0.4222, 0.7346]], "relaxed_in": "r²SCAN", "starting_structure": "a measured one from the Crystallography Open Database"}, "notes_on_the_results": {"notes": ["The share at long range is the inverse of the electronic permittivity, which by perturbation theory in r²SCAN is 2.52, the mean of the principal values 2.45, 2.50 and 2.59.", "The inverse range, μ = 1.35 Å⁻¹, is fitted to the screening, as calculated at 1500 wavevectors in the random-phase approximation on r²SCAN's bands.", "Band gap in DD-RSH-CAM, with spin–orbit coupling: 9.65 eV, direct, at Γ. Without the coupling the band gap is the same. The change that the coupling makes was found on a coarser k-mesh."]}, "run_times": {"this_calculation": ["r²SCAN DFPT permittivity and Born charges with their ground state (48 atoms, 16 k-points, further k-points of its own for the field's response): 85 s on 16 vCPUs (Intel Xeon).", "RPA@r²SCAN dielectric matrix at one q-point with its ground state (48 atoms, 2 k-points, 2,764 empty bands, 100 eV screening cutoff): 8.4 min on 16 vCPUs (Intel Xeon).", "DD-RSH-CAM single point (48 atoms, 12 k-points): 4.0 min on 32 vCPUs (Intel Xeon).", "DD-RSH-CAM single point (48 atoms, 8 k-points): 3.9 min on 16 vCPUs (Intel Xeon).", "DD-RSH-CAM's screened stand-in single point with band energies (48 atoms, 12 k-points, bands at 6 k-points): 4.5 min on 32 vCPUs (Intel Xeon).", "DD-RSH-CAM's screened stand-in single point with band energies (48 atoms, 8 k-points, bands at 4 k-points): 5.7 min on 16 vCPUs (AMD EPYC).", "r²SCAN+SOC single point with band energies (48 atoms, 12 k-points, with a search for the band edges over many further k-points): 88 s on 16 vCPUs (Intel Xeon).", "DD-RSH-CAM+SOC single point (48 atoms, 8 k-points): 44 min on 32 vCPUs (Intel Xeon).", "Together these used 34 vCPU-hours."]}}